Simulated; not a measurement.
{"formula": "Ba2RhCu", "space_group": "P6_3/mmc", "property": "relaxed structure and formation energy", "method": {"name": "r²SCAN+rVV10", "program": "dft", "known_error": "On layered crystals in our tests, it missed measured formation enthalpies by 0.08 eV per atom and volumes by 1.9% on average. Its competing phases and elements may have used any of our builds. Put on one zero, their energies agreed within 0.13 meV per atom in nine of ten, but about one magnetic run in fifty ended in another state."}, "notes": ["A learned potential took the relaxation's first steps, and DFT finished it. No distortion of lower symmetry was looked for, except any that an order of spins or orbitals brings, so the crystal may be unstable against one.", "The hull is built from a list of measured and predicted phases of these elements, in the same method. Most of those were relaxed by a learned potential and then loosely by DFT, which in a few left the potential's cell as it was.", "In our tests the cohesive energies of 22 transition metals missed by 0.4 eV per atom on average, and a compound carries its elements' errors in proportion.", "The states at the Fermi level are averaged over about 0.1 eV.", "The formation energy is relative to bcc Ba, fcc Rh and fcc Cu.", "Our list of phases has no other structure of this formula, so none was compared."], "structure": {"cell": {"a": 4.37, "c": 16.66}, "sites": [["Ba", "4f", "1/3", "2/3", 0.6284], ["Rh", "2c", "1/3", "2/3", 0.25], ["Cu", "2b", 0, 0, 0.25]], "relaxed_in": "r²SCAN+rVV10", "before_relaxation": {"source": "a calculated one from the Open Quantum Materials Database", "space_group": "P6_3/mmc", "cell": {"a": 4.439, "c": 16.628}, "sites": [["Ba", "4f", "1/3", "2/3", 0.6282], ["Rh", "2c", "1/3", "2/3", 0.25], ["Cu", "2b", 0, 0, 0.25]]}}, "values": {"formation_energy_eV_per_atom": -0.172, "energy_above_hull_meV_per_atom": 0, "cohesive_energy_eV_per_atom": 3.77, "band_gap_eV": 0.0, "states_at_fermi_level_per_eV_per_atom": 0.31, "unenhanced_sommerfeld_coefficient_mJ_per_K2_per_mol_of_atoms": 0.72, "density_g_per_cm3": 5.32, "volume_Å3_per_atom": 34.44, "magnetic_order": "none", "dimensions_of_bonding": 2, "is_polar": false, "nearest_neighbours_Å": {"Rh–Cu": 2.52, "Ba–Rh": 3.24}, "neighbours": {"Ba": "3 Rh at 3.24 Å and 3 Cu at 3.24 Å", "Rh": "3 Cu at 2.52 Å and 6 Ba at 3.24 Å", "Cu": "3 Rh at 2.52 Å and 6 Ba at 3.24 Å"}, "lowest_mixture_of_other_formulas": [{"formula": "Ba3Rh", "space_group": "C2/m", "share_of_atoms": 0.571, "formation_energy_eV_per_atom": -0.191, "structure_is_by_analogy": true}, {"formula": "Cu", "share_of_atoms": 0.25}, {"formula": "Ba2Rh3", "space_group": "Cmce", "share_of_atoms": 0.179, "formation_energy_eV_per_atom": -0.186, "structure_is_from": "OQMD"}], "energy_above_that_mixture_meV_per_atom": -30}, "notes_on_the_results": {"notes": ["The strongest bonds, judged by their lengths, form layers, and the shortest contact between those is Ba–Ba at 4.97 Å.", "The relaxed crystal is itself among the listed phases, one from OQMD.", "No lower state came from starting with parallel spins."]}, "run_times": {"relaxation_and_ground_state": ["The learned potential PET-MAD, first guess at the structure, which DFT may not use (8 atoms): 9 s on 4 vCPUs (Intel Xeon).", "r²SCAN+rVV10 single point, 4 runs (8 atoms): from 10 s (192 k-points, light settings) to 26 s (50 k-points, spin-polarised) on 4 vCPUs (AMD EPYC), summing to 66 s.", "r²SCAN+rVV10 relaxation, 2 runs (8 atoms): 11 s (243 k-points, 6 steps) and 12 s (363 k-points, 4 steps) on 16 vCPUs (AMD EPYC).", "r²SCAN+rVV10 single point with band energies (8 atoms, 243 k-points, bands at 90 k-points): 10 s on 16 vCPUs (AMD EPYC).", "Together these used 14 vCPU-minutes."]}}